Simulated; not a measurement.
{"formula": "Cs2RbF3", "space_group": "I4/mmm", "property": "spin–orbit splittings at the band edges", "method": {"name": "r²SCAN with spin–orbit coupling", "program": "dft", "known_error": "In our tests on 11 semiconductors with no atom heavier than tellurium, r²SCAN's split-off energies were typically 5% under the measured ones (in Carrier and Wei, arXiv:cond-mat/0403409), while its gaps are usually too narrow, and its spin splittings have had only one test against measurement (Sakano et al., arXiv:1205.3005)."}, "notes": ["The bands, and so the gap, were made self-consistent with spin–orbit coupling, with no atom moved.", "The crystal has an inversion, which with time reversal keeps every level twofold, so no band's spins are split.", "Coordinates of k are in the reciprocal axes of the conventional cell.", "The remaining notes are on the crystal's structure and ground state.", "The gap of a halide in r²SCAN is typically 25 to 35% too narrow, by our tests."], "values": {"r²SCAN_gap_without_the_coupling_eV": 6.06, "r²SCAN_gap_with_the_coupling_eV": 6.02, "valence_top_at": "zone-boundary point k = (0.5, 0.5, 0)", "conduction_bottom_at": "Γ", "valence_spin_splitting_meV": 0, "valence_spin_splitting_coefficient_α_eV_Å": 0, "conduction_spin_splitting_meV": 0, "conduction_spin_splitting_coefficient_α_eV_Å": 0}, "structure": {"cell": {"a": 4.175, "c": 17.682}, "sites": [["Cs", "4e", 0, 0, 0.3346], ["Rb", "2a", 0, 0, 0], ["F", "2b", 0, 0, 0.5], ["F", "4e", 0, 0, 0.1591]], "relaxed_in": "r²SCAN", "starting_structure": "a calculated one, made by putting other elements into a structure from the Materials Project or the Crystallography Open Database and relaxing it with the learned potential PET-OMat"}, "ground_state": {"method": "r²SCAN", "program": "dft", "energy_above_hull_meV_per_atom": 10, "magnetic_order": "none"}, "notes_on_the_results": {"notes": ["Without the coupling, neither edge is a threefold level that lies clear of the other bands, so no split-off energy is given."]}, "run_times": {"this_property": ["r²SCAN+SOC single point with band energies (6 atoms, 64 k-points, with a search for the band edges over many further k-points): 4 s on 16 vCPUs (Intel Xeon)."]}}